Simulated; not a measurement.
{"formula": "Na8Mn4O11", "space_group": "P1", "property": "refractive index and optical absorption", "method": {"name": "r²SCAN+U by independent particles, moved to HSE06's gap, without excitons, local fields, phonons or spin–orbit coupling", "program": "dft", "known_error": "We have no test on magnets, and in our tests on 54 other crystals with direct gaps over 1.2 eV, it missed the refractive index measured below the gap by 3% on average."}, "notes": ["In a magnet one shift for all transitions is crude, and those within an ion's own shell, which colour many such crystals, are missing.", "The onsets share the error of HSE06's gap. In our tests on 44 magnetic insulators of 3d metals, HSE06 missed the measured gap, mostly an edge of absorption, by 0.7 eV on average, and was usually too wide.", "The remaining notes are on the crystal's structure and ground state.", "In our tests on oxides, the gap in r²SCAN with a U missed measured ones by 0.5 eV on average, and was about as often too wide as too narrow.", "r²SCAN+U can choose the wrong magnetic order, or give one to a crystal that really has none."], "structure": {"cell": {"a": 5.295, "b": 5.629, "c": 9.129, "alpha": 72.16, "beta": 85.23, "gamma": 80.51}, "sites": [["Na", "1a", 0, 0, 0], ["Na", "1a", 0.0039, 0.4237, 0.6285], ["Na", "1a", 0.0096, 0.7215, 0.3127], ["Na", "1a", 0.2514, 0.466, 0.0566], ["Na", "1a", 0.4851, 0.8884, 0.1411], ["Na", "1a", 0.5229, 0.5583, 0.4778], ["Na", "1a", 0.5534, 0.1945, 0.8031], ["Na", "1a", 0.7613, 0.972, 0.5609], ["Mn", "1a", 0.2618, 0.1478, 0.3926], ["Mn", "1a", 0.2689, 0.8307, 0.7207], ["Mn", "1a", 0.7315, 0.6252, 0.9044], ["Mn", "1a", 0.755, 0.299, 0.2287], ["O", "1a", 0.0988, 0.1177, 0.2111], ["O", "1a", 0.1751, 0.8193, 0.5218], ["O", "1a", 0.3547, 0.1769, 0.5822], ["O", "1a", 0.3794, 0.845, 0.9097], ["O", "1a", 0.4115, 0.4482, 0.2774], ["O", "1a", 0.6024, 0.9987, 0.338], ["O", "1a", 0.6056, 0.6, 0.7179], ["O", "1a", 0.6643, 0.289, 0.027], ["O", "1a", 0.8417, 0.6204, 0.1019], ["O", "1a", 0.9131, 0.3277, 0.4078], ["O", "1a", 0.9167, 0.8992, 0.7916]], "relaxed_in": "r²SCAN+U (U = 1.7 eV on Mn)", "starting_structure": "a calculated one from the Open Quantum Materials Database"}, "values": {"refractive_index_at_long_wavelengths": 2.02, "electronic_permittivity": 4.07, "refractive_index_at_589_nm": 2.12, "refractive_index_at_589_nm_by_polarisation": {"at 17° from b": 1.98, "at 24° from a": 2.16, "at 30° from c": 2.2}, "birefringence_at_long_wavelengths": 0.177, "birefringence_at_589_nm": 0.217, "abbe_number": 13, "onset_of_direct_absorption_at_1_per_μm_eV": 3.16, "onset_above_band_gap_eV": 0.13, "onset_of_direct_absorption_at_10_per_μm_eV": 3.92, "direct_absorption_at_589_nm_per_μm": 0, "efficiency_of_an_ideal_solar_cell_0.5_μm_thick_by_direct_absorption_percent": 2.6}, "ground_state": {"method": "r²SCAN+U", "program": "dft", "energy_above_hull_meV_per_atom": 20, "magnetic_order": "ferrimagnetic"}, "notes_on_the_results": {"notes": ["Every transition is moved up by 1.14 eV, which makes the least direct gap 3.10 eV, as in HSE06. The band gap in HSE06 is 3.03 eV, and without phonons nothing is absorbed between the two. The calculated cell is nearly 2 copies of a smaller one, whose bands it folds together, so the least direct gap here may be an indirect gap of that smaller cell.", "The transition across r²SCAN+U's least direct gap, at Γ in this cell's folded zone, is weak: its Kane energy 2|p|²/m is 0.02 eV, as a mean over polarisations. The first transition at that point whose mean Kane energy is 1 eV or more lies 1.66 eV higher.", "Some polarisation reaches 1 per μm at 3.13 eV, and at 3.24 eV all of them do, a spread of 0.11 eV. The first polarisation lies at 40° from c and the last at 16° from b, 74° apart.", "Up to 10 eV, the mean ε₂, smoothed by 0.1 eV, has peaks of 0.41 at 3.3 eV, 4.8 at 4.5 eV and 5.5 at 7.1 eV.", "Sunlight (AM1.5G) offers 1.7 mA/cm² above the band gap of 3.03 eV, of which a film 500 nm thick on a mirror, with no reflection at its front, absorbs 1.0 by direct transitions. With only the radiative loss of a perfect absorber with that gap, a film's efficiency would be 2.6%.", "The remaining notes are on the crystal's structure and ground state.", "Its opposed Mn moments are equal, as in an antiferromagnet, and it counts as ferrimagnetic only because no symmetry relates their sites."]}, "run_times": {"this_property": ["HSE06 single point with band energies (23 atoms, 32 k-points, bands at 6 k-points, spin-polarised): 75 s on 16 vCPUs (AMD EPYC).", "r²SCAN+U single point with independent-particle optics (23 atoms, 168 k-points, 179 bands, k·p interpolation between the k-points, spin-polarised): 2.9 min on 16 vCPUs (AMD EPYC).", "r²SCAN+U single point with independent-particle optics (23 atoms, 168 k-points, 1 k-point for the optics, 52 empty bands, spin-polarised): 97 s on 16 vCPUs (AMD EPYC).", "Together these used 92 vCPU-minutes."]}}